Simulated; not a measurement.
{"step": "CH3NHCH* → CH3NHC* + H*", "face": "Mo(110)", "about": "Part of a network of reactions for the thermal atomic layer deposition of Mo on itself. The slab was cut from the crystal at rev-vdW-DF2's lattice (a = 3.149 Å), and is 6.7 Å thick, with its lowest 50% of atoms held. In rev-vdW-DF2's tests of this slab with Cl, CO and an adatom, a finer k-mesh than the energies' moved an energy of adsorption by up to 0.03 eV (1.5%), a wider cell (where the site was the same) by 0.02 eV (0.8%), and more held layers by 0.02 eV (0.9%), where the percentages are of those energies' mean size. ", "method": "Plane-wave PAW DFT in our DFT code. rev-vdW-DF2 made the structures and vibrations, from starts that learned potentials proposed, and r²SCAN+rVV10, optB88-vdW and RPBE are single points on those structures. optB88-vdW is close kin to rev-vdW-DF2, so their agreement shows little, and RPBE has no dispersion, so it binds large fragments too weakly. A star marks what is adsorbed. Each fragment is alone in its cell on a clean face, where a film that grows is crowded and rough. Energies are electronic, with no zero-point energy unless they say so. The slab is Mo64, with its lowest 32 atoms held, in a cell of 1.12 nm² by 25 Å, with a dipole correction. Its k-mesh is 2×2 shifted for structures and 3×3 for energies, which are extrapolated from a Gaussian smearing of 0.2 eV. Each energy had a search for lower electronic states. rev-vdW-DF2's also tested for a magnet, and the other methods have spin only where it found one. Wavenumbers are with the slab held still, so by the reduced mass the stretch of a bond to one of its atoms is too low, by up to about half where that atom is much the lighter. Reactants and products are each at their lowest found, and apart, from runs that aren't among those timed here. Atoms count as bonded within 1.22 times the sum of their covalent radii plus 0.1 Å, and hollows of different stacking aren't told apart.", "search": "The learned potential PET-MAD began 18 scans and 40 guesses with the bonds half made, and refined the lowest, which it also tried at 24 other places. Another learned potential climbed from 32 copies of the lowest tops. DFT tried 4 of the lowest paths, and a lower one may exist. Moves between sites and conformers are taken to be faster than the step. One calculator jumped between all these structures, which is the likely cause of any warning on its trajectory's energy.", "known_errors": ["Against 15 barriers of small molecules on Ru, Rh, Ir and NiAl, derived from measurements (three are those of functionals that match molecular beams, one of them RPBE), the mean absolute error was 0.41 eV (46% of the mean size) in rev-vdW-DF2, 0.50 (55%) in r²SCAN+rVV10, 0.35 (39%) in optB88-vdW and 0.16 (18%) in RPBE. On average rev-vdW-DF2 put the 7 from the gas 0.56 eV (77%) too low, the 5 splittings on the surface 0.29 eV (31%) too low and the 3 recombinations 0.28 eV (22%) too high. In rev-vdW-DF2, 29 differences between them of over 0.2 eV (0.87 on average) were 58% off, and 86% had the right sign. So rev-vdW-DF2 missed our pass mark (0.2 eV and 25%, with differences under 50% off and 85% right in sign). RPBE met it. Trends between faces are barely tested. No measured case had a halogen, a precursor or a large ligand, or was on Mo or a silicide.", "A random 162 steps were searched again on PET-MAD alone, about three times as hard and from another seed. In rev-vdW-DF2 its top was over 0.1 eV lower (about 14% of a typical barrier) in 24, and that much higher in 11. Only 10 of the lower ones were converged saddles that lead to the products, and those were at most 0.5 eV lower.", "As a test of the program alone, VASP made r²SCAN+rVV10 single points on the same structures for 1099 steps of smaller fragments without spin. Its barriers differed from our DFT code's by a mean 0.004 eV (0.6% of their mean size), and by at most 0.03."], "outcome": "The top is a saddle that was converged on DFT's forces, with a negative curvature along its mode. DFT relaxations from its two sides gave the structures before and after it. Those could stop at 0.05 eV/Å, so either may be a shelf and no true minimum.", "top_above_the_reactants_eV": {"rev-vdW-DF2": 0.34, "r²SCAN+rVV10": 0.35, "optB88-vdW": 0.37, "RPBE": 0.36, "range": "0.03 eV, 8% of their mean size (0.03 eV without RPBE)"}, "reaction_energy_eV": {"rev-vdW-DF2": -0.55, "r²SCAN+rVV10": -0.62, "optB88-vdW": -0.54, "RPBE": -0.54, "range": "0.08 eV, 14% of their mean size (0.08 eV without RPBE)", "signs": "agree"}, "rates": {"about": "By transition-state theory, at kT/h over the highest in free energy of the top and the two sides, with no tunnelling, diffusion or count of equivalent paths. Where two fragments meet, a constant is per site, and is to be multiplied by both coverages. The adsorbate's atoms vibrate harmonically on a rigid slab, with imaginary modes and those under 50 cm⁻¹ raised to that, which understates the entropy of what is loosely bound.", "°C": [200, 300, 400], "forward": {"rev-vdW-DF2_zero_point_change_to_the_top_eV": -0.12, "rev-vdW-DF2_prefactor_over_the_top_at_300_°C_per_s": "8.9e+12", "log10_rate_constant_per_s": {"rev-vdW-DF2": [10.5, 11.0, 11.3], "r²SCAN+rVV10": [10.4, 10.9, 11.2], "optB88-vdW": [10.2, 10.8, 11.2], "RPBE": [10.4, 10.9, 11.2], "range": [0.3, 0.2, 0.1], "range_without_RPBE": [0.3, 0.2, 0.1]}}, "backward": {"rev-vdW-DF2_zero_point_change_to_the_top_eV": -0.03, "rev-vdW-DF2_prefactor_over_the_top_at_300_°C_per_s": "8.3e+12", "log10_rate_constant_per_s": {"rev-vdW-DF2": [3.7, 5.3, 6.5], "r²SCAN+rVV10": [2.8, 4.6, 5.9], "optB88-vdW": [3.5, 5.2, 6.4], "RPBE": [3.5, 5.2, 6.4], "range": [0.9, 0.7, 0.6], "range_without_RPBE": [0.9, 0.7, 0.6]}}}, "in_rev-vdW-DF2": {"apart": {"CH3NHCH*": "C to 3 Mo; H to 1 Mo; N to 1 Mo", "CH3NHC*": "C to 3 Mo; N to 1 Mo", "H*": "H to 3 Mo"}, "along_the_path": {"before": {"eV_against_the_top_on_the_structures_mesh": -0.29, "parting_C1–H2_Å": 1.16, "bonded": "C to 3 Mo; H to 1 Mo; N to 1 Mo"}, "top": {"eV_against_the_top_on_the_structures_mesh": 0.0, "parting_C1–H2_Å": 1.61, "bonded": "C to 3 Mo; H to 1 Mo; N to 1 Mo"}, "after": {"eV_against_the_top_on_the_structures_mesh": -0.92, "parting_C1–H2_Å": 3.25, "bonded": "C to 3 Mo; H to 3 Mo; N to 1 Mo"}}, "at_the_top": {"bonds_to_the_slab_Å": {"C1–Mo(s)": [2.07, 2.13, 2.23], "H2–Mo(s)": [1.78], "N3–Mo(s)": [2.29]}, "own_bonds_Å": {"C1–N3": 1.42, "N3–H4": 1.03, "N3–C5": 1.47, "C5–H6": 1.1, "C5–H7": 1.1, "C5–H8": 1.1}, "bader_charge_e": -0.85, "bader_charges_e": {"C1": -0.37, "H2": -0.17, "N3": -1.07, "H4": 0.38, "C5": 0.32, "H6": 0.01, "H7": 0.03, "H8": 0.02}, "work_function_eV": {"clean": 4.84, "with_it": 4.18}, "d_band_centre_of_the_bonded_atoms_when_clean_eV": -0.21, "largest_move_of_a_slab_atom_Å": 0.14, "wavenumbers_cm-1": "868i 109 120 173 249 287 377 442 537 557 786 954 1090 1105 1174 1376 1391 1412 1439 1674 2907 2973 3033 3333", "structure_Å": "C1 0.00 0.00 1.40; H2 -1.25 0.92 1.83; N3 0.98 0.52 2.27; H4 0.71 1.40 2.73; C5 1.72 -0.37 3.19; H6 2.01 -1.28 2.65; H7 2.62 0.15 3.54; H8 1.08 -0.65 4.04; Mo(s) -1.30 1.03 0.05; Mo(s) -0.26 -1.59 0.09; Mo(s) 1.54 0.93 0.09"}}, "run_times": ["a search for a fragment's poses with the learned potential PET-MAD (72 atoms): 277 s on 16 vCPUs (AMD EPYC).", "a search for a step's saddles with the learned potential PET-MAD (72 atoms): 326 s on 16 vCPUs (Intel Xeon).", "rev-vdW-DF2 search for a saddle and its ends in our DFT code, with the learned potential PET-MAD choosing the steps, 2 runs (72 atoms): 439 to 676 s each on 16 vCPUs (AMD EPYC, Intel Xeon).", "rev-vdW-DF2 relaxation of a slab in our DFT code (64 atoms): 29 s on 16 vCPUs (AMD EPYC).", "rev-vdW-DF2 single point on a slab in our DFT code, with a search for lower electronic states, 3 runs (64 to 72 atoms): 20 to 300 s each on 16 vCPUs (AMD EPYC).", "r²SCAN+rVV10 single point on a slab in our DFT code, with a search for lower electronic states, 2 runs (64 to 72 atoms): 166 to 444 s each on 16 vCPUs (AMD EPYC, Intel Xeon).", "optB88-vdW single point on a slab in our DFT code, with a search for lower electronic states, 2 runs (64 to 72 atoms): 41 to 98 s each on 16 vCPUs (AMD EPYC, Intel Xeon).", "RPBE single point on a slab in our DFT code, with a search for lower electronic states, 2 runs (64 to 72 atoms): 45 to 81 s each on 16 vCPUs (AMD EPYC, Intel Xeon).", "searches for saddles and their ends with a learned potential, and not DFT (72 atoms): 32 s on one shared H100.", "rev-vdW-DF2 force constants of an adsorbate by finite differences in our DFT code, 2 runs (72 atoms): 1,245 to 1,319 s each on 16 vCPUs (Intel Xeon)."]}